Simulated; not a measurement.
{"formula": "AgMnTe4", "space_group": "C2/m", "property": "relaxed structure and formation energy", "method": {"name": "r²SCAN+rVV10", "program": "dft"}, "notes": ["The values with spin–orbit coupling rest on a further run, with no atom moved and the spins started along c. All the others leave it out.", "The hull is built from a list of measured and predicted phases of these elements, in the same method. Most of those were relaxed by a learned potential and then loosely by DFT, which in a few left the potential's cell as it was.", "In our tests the cohesive energies of 22 transition metals missed by 0.4 eV per atom on average, and a compound carries its elements' errors in proportion.", "The states at the Fermi level are averaged over about 0.1 eV.", "A label such as Te1 counts that element's sites, in the structure's order.", "The formation energy is relative to fcc Ag, antiferromagnetic δ-Mn (lower in r²SCAN+rVV10 than its usual form) and trigonal Te.", "Our list of phases has no other structure of this formula, so none was compared.", "r²SCAN+rVV10 can give a metal moments that are too large, or that the real one lacks, and can choose the wrong order."], "caution": "Some of these results are doubtful; see the notes after them.", "structure": {"cell": {"a": 13.454, "b": 4.01, "c": 7.446, "beta": 125.33}, "sites": [["Ag", "2a", 0, 0, 0], ["Mn", "2d", 0, 0.5, 0.5], ["Te", "4i", 0.1199, 0, 0.807], ["Te", "4i", 0.3477, 0, 0.6388]], "relaxed_in": "r²SCAN+rVV10", "before_relaxation": {"source": "a calculated one from the Alexandria database", "space_group": "C2/m", "cell": {"a": 13.416, "b": 3.239, "c": 7.955, "beta": 111.55}, "sites": [["Ag", "2a", 0, 0, 0], ["Mn", "2d", 0, 0.5, 0.5], ["Te", "4i", 0.1244, 0, 0.7504], ["Te", "4i", 0.3633, 0, 0.6908]]}}, "values": {"formation_energy_eV_per_atom": -0.181, "energy_above_hull_meV_per_atom": 45, "cohesive_energy_eV_per_atom": 2.96, "band_gap_eV": 0.0, "states_at_fermi_level_per_eV_per_atom": 0.38, "unenhanced_sommerfeld_coefficient_mJ_per_K2_per_mol_of_atoms": 0.9, "density_g_per_cm3": 6.82, "volume_Å3_per_atom": 27.31, "magnetic_order": "ferromagnetic", "kind_of_order_is_decided_in_this_method": true, "net_moment_μB_per_formula_unit": 3.74, "formation_energy_with_spin_orbit_eV_per_atom": -0.18, "band_gap_with_spin_orbit_eV": 0.0, "states_at_fermi_level_with_spin_orbit_per_eV_per_atom": 0.37, "dimensions_of_bonding": 3, "is_polar": false, "nearest_neighbours_Å": {"Ag–Te": 2.71, "Mn–Te": 2.75}, "neighbours": {"Ag": "6 Te (2 at 2.71 and 4 at 3.01 Å) [AgTe₆ octahedron, uneven bonds, angles 80 to 100°]", "Mn": "6 Te (4 at 2.75 and 2 at 2.78 Å) [MnTe₆ octahedron, angles 84 to 96°]", "Te1": "1 Ag at 2.71 Å and 2 Mn at 2.75 Å", "Te2": "1 Mn at 2.78 Å, 2 Te at 2.99 Å and 2 Ag at 3.01 Å"}, "lowest_mixture_of_other_formulas": [{"formula": "MnTe2", "space_group": "P-3m1", "share_of_atoms": 0.5, "formation_energy_eV_per_atom": -0.41, "structure_is_by_analogy": true}, {"formula": "Ag2Te", "space_group": "P2_1/c", "share_of_atoms": 0.25, "formation_energy_eV_per_atom": -0.081, "structure_is_from": "the Materials Project"}, {"formula": "Te", "share_of_atoms": 0.25}], "energy_above_that_mixture_meV_per_atom": 45}, "notes_on_the_results": {"notes": ["DFT reaches this structure both by itself and after a learned potential has taken the relaxation's first steps. No distortion of lower symmetry was looked for, except any that an order of spins or orbitals brings, so the crystal may be unstable against one.", "The crystal's relaxation moved far from the starting structure.", "Through its 6 Te, Ag shares edges with 2 Ag and 4 Mn. Through its 6 Te, Mn shares edges with 4 Ag and 2 Mn.", "The crystal's strongest bonds, judged by their lengths, formed layers before its relaxation, and now form a three-dimensional network. A bond that joins them, Te–Te, has shortened from 3.78 to 2.99 Å.", "The MnTe₂ in the mixture lies 5 meV per atom below a measured form, which is in space group Pa-3 (COD 1011352)."], "on_the_method": {"known_error": "On compounds with a large volume per atom in our tests, it missed measured formation enthalpies by 0.06 eV per atom and volumes by 1.7% on average. Its competing phases and elements may have used any of our builds. Put on one zero, their energies agreed within 0.13 meV per atom in nine of ten, but about one magnetic run in fifty ended in another state."}}, "run_times": {"relaxation_and_ground_state": ["The learned potential PET-OMat, first guess at the structure, which DFT may not use (6 atoms): 9 s on 4 vCPUs (Intel Xeon).", "r²SCAN+rVV10 single point, 2 runs (6 atoms, 60 k-points, spin-polarised): 6 s each on 4 vCPUs (AMD EPYC).", "r²SCAN+rVV10 single point, 19 runs (spin-polarised): from 7 s (6 atoms, 288 k-points, light settings) to 57 s (24 atoms, 144 k-points) on 16 vCPUs, summing to 5.3 min.", "r²SCAN+rVV10 relaxation, 8 runs (spin-polarised): from 12 s (6 atoms, 108 k-points, 5 steps) to 2.7 min (24 atoms, 144 k-points, 8 steps) on 16 vCPUs (AMD EPYC), summing to 6.7 min.", "r²SCAN+rVV10 single point with band energies (6 atoms, 576 k-points, bands at 372 k-points, spin-polarised): 23 s on 16 vCPUs (AMD EPYC).", "r²SCAN+rVV10 single point with density of states (6 atoms, 135 k-points, 1,080-point k-mesh for the density of states, spin-polarised): 20 s on 16 vCPUs (AMD EPYC).", "r²SCAN+rVV10+SOC single point with density of states (6 atoms, 135 k-points, 1,080-point k-mesh for the density of states): 43 s on 16 vCPUs (AMD EPYC).", "Together these used 3.6 vCPU-hours."]}}